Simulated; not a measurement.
{"step": "H in the O vacancy → the vacancy + H on a nearby anion, in a cell of charge +1", "site": "a vacancy of O", "place": "1.3 Å into the amorphous Al₂O₃ from interface 1, amorphous In₃GaZn₂O₈ under amorphous Al₂O₃", "stack": "amorphous Al₂O₃ on amorphous In₃GaZn₂O₈", "series": ["the reactions of one O vacancy (at O101, a vacancy of O) in a stack of amorphous Al₂O₃ on amorphous In₃GaZn₂O₈, by the reagent", "the step H in the O vacancy → the vacancy + H on a nearby anion, in a cell of charge +1, at the O vacancy of amorphous Al₂O₃ in a stack of amorphous Al₂O₃ on amorphous In₃GaZn₂O₈, by its depth at interface 1, amorphous In₃GaZn₂O₈ under amorphous Al₂O₃", "H in the O vacancy → the vacancy + H on a nearby anion, in a cell of charge +1, at the vacancy that O101 leaves in a stack of amorphous Al₂O₃ on amorphous InGa₃Zn₂O₈, and in stacks made from the same glass, by the channel's share of In among In and Ga"], "model": "The clean cell has 270 atoms and is 11.0 × 11.0 Å in the plane. It repeats 15 Å of amorphous In₃GaZn₂O₈ and 12 Å of amorphous Al₂O₃, with no vacuum. The periodic stack has 15 Å of amorphous In₃GaZn₂O₈ and 12 Å of amorphous Al₂O₃, with two abrupt interfaces and no hydrogen. Both glasses were melted and quenched together, with walls to keep their cations from mixing, on the learned potential NEP89, and then annealed on the learned potential PET-MAD, while a restraint kept the layers from polarising along the normal. This one was chosen from 8 that r²SCAN relaxed, by their energies, gaps, built-in fields and odd coordinations. It was quenched as InGaZnO₄, and In then replaced half of the Ga, evenly in depth and on the sites with more neighbours. r²SCAN aged it by keeping whichever of 882 local disturbances lowered it, and relaxed its atoms and its period at a fixed area. The glass rearranged on that replacement, with atoms moving by up to 2.1 Å, so a site may have other neighbours than in the InGaZnO₄ stack. It is one model of many possible local structures.", "method": "Plane-wave PAW DFT in our DFT code, with waves that fade out about a cutoff of 510 eV and end at 561, the one k-point (¼, ¼, ¼) and 0.01 eV of Gaussian smearing. A model of springs sketched routes for this step, with its possible partners and the sides from which they meet. A learned potential followed those, and proposed 4 routes. The meta-GGA r²SCAN took a single point at each one's top, and relaxed the ends of each, with all atoms free in a fixed lattice. It ran a climbing-image nudged elastic band of five inner images on 1 of them. That path dipped under an end, so it was run again from the dip. The screened hybrid HSE06 then relaxed that route's ends and band again. The values in the double range-separated hybrid HISS are single points on HSE06's structures. A charge's periodic images are removed by this study's own solution of Komsa and Pasquarello's model for layered dielectrics. A band edge is the bulk's in the same functional, lined up by the potential in its layer. Every functional's start, top and end were solved with a search for lower electronic states. This is one step at one site of one model, and another mechanism can be lower. The energies have no vibrations, tunnelling or temperature.", "known_errors": "Against 10 measured activation energies of H₂'s reaction with dangling bonds and of the H's loss, with zero-point terms, HSE06 was 0.35 eV off on average (16% of their size). That missed our marks, but beat predicting no change between like cases. The others' mean misses were: HISS 0.36 eV (17%), r²SCAN 0.39 eV (18%). At the Si and Ge of a channel, its barriers counted from H₂ in the gas were on average 0.33 eV too low (21%), and its energies to free an H atom 0.48 eV too high (18%). Some of the measured barriers count from H₂ dissolved in the oxide, which could move that first error by 0.1 eV (6%) either way. Those are all in Si, SiGe, SiC or SiO₂, and no other material's, passivant's or step's energy was checked. In 162 cases drawn at random, a wider search from another seed found a top over 0.1 eV lower in r²SCAN for 11, by up to 1.05 eV (65% of its barrier). In 124 cases, VASP's r²SCAN barrier on the same structures differed by 0.01 eV on average (0.9%).", "notes": ["In HSE06 and r²SCAN the program warned that an end may lie above its minimum, which would make the barrier from it too low.", "In r²SCAN another route's start, with the reactants placed otherwise, lies 0.66 eV under this one's, so the barrier from there is that much higher."], "conventions": "The reaction energy is the end's less the start's. Each is this route's own local minimum, with the reactants or the products side by side, and their lowest form can lie well under it. Atoms keep their numbers in the clean stack, but for added ones and the site's own H, which follow those, and z runs across the layers. Each near atom is given in one periodic image, so a bond may cross the cell's edge. An IAO charge is an atom's charge in our DFT code's intrinsic atomic orbitals. This thin cell's gap is wider than the bulk's, so it can hold a carrier on atoms that it would leave in a thick layer.", "bonds_in_HSE06": {"broken": ["Ga11–H271", "O115–Al178", "O122–Al146", "Al164–H271", "Al192–O216"], "formed": ["Ga11–Al164", "O98–Al192", "O216–H271"]}, "barrier_eV": {"HSE06": 1.43, "HISS": 1.66, "r²SCAN": 1.39}, "reverse_barrier_eV": {"HSE06": 1.13, "HISS": 1.16, "r²SCAN": 1.1}, "reaction_energy_eV": {"HSE06": 0.3, "HISS": 0.49, "r²SCAN": 0.29}, "agreement_of_the_functionals": {"spread_of_the_barrier": "0.27 eV, or 19% of HSE06's barrier", "all_give_the_reaction_energy_one_sign": true}, "paths": {"HSE06": {"distance_along_it_angstrom": [0.0, 1.66, 2.99, 4.25, 5.72, 6.89, 8.31], "uncorrected_energy_eV": [0.0, 1.44, 0.5, 0.35, 0.32, 0.31, 0.32], "lengths_angstrom": {"Ga11–Al164": [3.28, 2.93, 2.67, 2.65, 2.62, 2.69, 2.72], "Ga11–H271": [1.64, 1.8, 2.47, 2.78, 3.04, 3.02, 3.01], "O98–Al192": [2.32, 2.08, 2.18, 2.38, 1.86, 1.88, 1.87], "O115–Al178": [2.0, 2.01, 2.02, 2.01, 2.04, 2.68, 2.87], "O122–Al146": [2.22, 2.11, 2.08, 2.03, 2.05, 2.45, 2.65], "Al164–H271": [1.78, 2.0, 2.68, 3.22, 3.96, 4.1, 4.13], "Al192–O216": [1.88, 2.05, 2.0, 1.94, 2.9, 2.97, 2.99], "O216–H271": [2.94, 1.39, 0.97, 0.96, 0.97, 0.96, 0.96]}}, "r²SCAN": {"distance_along_it_angstrom": [0.0, 1.67, 3.03, 4.31, 5.77, 6.92, 8.26], "uncorrected_energy_eV": [0.0, 1.39, 0.51, 0.32, 0.27, 0.28, 0.3], "lengths_angstrom": {"Ga11–Al164": [3.26, 2.91, 2.65, 2.63, 2.61, 2.68, 2.71], "Ga11–H271": [1.63, 1.79, 2.53, 2.82, 3.08, 3.03, 3.01], "O98–Al192": [2.34, 2.09, 2.18, 2.38, 1.86, 1.88, 1.87], "O115–Al178": [2.0, 2.01, 2.03, 2.01, 2.04, 2.76, 2.92], "O122–Al146": [2.2, 2.1, 2.08, 2.02, 2.04, 2.46, 2.66], "Al164–H271": [1.77, 2.01, 2.77, 3.28, 4.0, 4.12, 4.13], "Al192–O216": [1.88, 2.05, 2.02, 1.95, 2.92, 2.98, 2.99], "O216–H271": [2.98, 1.4, 0.97, 0.97, 0.97, 0.97, 0.97]}}}, "hydrogen's_vibrations_in_r²SCAN": {"moving_atoms_with_all_others_held": ["H271"], "harmonic_modes_per_cm": {"start": [651, 814, 1867], "top": ["1106i", 1000, 1407], "end": [563, 956, 3570]}, "zero_point_energy_to_add_eV": {"barrier": {"H": -0.057, "D": -0.041}, "reverse_barrier": {"H": -0.166, "D": -0.118}, "reaction_energy": {"H": 0.109, "D": 0.077}}}, "rates": {"about": "Estimates as (kT/h) exp(−barrier/kT), with any zero-point term above, and with no entropy or tunnelling. They are for atoms that already lie as at that end, so the supply of a reactant isn't in them. A barrier under 0.15 eV has none, nor has a path with no top between its ends, or an end that is held or that lies over a dip. The isotope ratio is from the harmonic partition functions of the modes above. An error of 0.1 eV is a factor of 18 at 125 °C, and of 6 at 400 °C.", "forward at 125 °C": {"log10_per_second": {"HSE06": -4.5, "HISS": -7.4, "r²SCAN": -4.0}, "spread_in_decades": 3.4, "rate_over_that_with_D_for_every_moving_H": 1.8}, "forward at 400 °C": {"log10_per_second": {"HSE06": 2.9, "HISS": 1.1, "r²SCAN": 3.2}, "spread_in_decades": 2.1, "rate_over_that_with_D_for_every_moving_H": 1.6}, "reverse at 125 °C": {"log10_per_second": {"HSE06": 0.7, "HISS": 0.3, "r²SCAN": 1.1}, "spread_in_decades": 0.8, "rate_over_that_with_D_for_every_moving_H": 4.6}, "reverse at 400 °C": {"log10_per_second": {"HSE06": 5.9, "HISS": 5.7, "r²SCAN": 6.2}, "spread_in_decades": 0.5, "rate_over_that_with_D_for_every_moving_H": 2.6}}, "electrons_in_HSE06": {"gap of amorphous In₃GaZn₂O₈, eV": 2.26, "start": {"iao_charges": {"H271": -0.23, "Al178": 1.31, "Al164": 1.32, "Ga11": 1.03, "O216": -1.06}}, "top": {"iao_charges": {"H271": 0.12, "Al178": 1.31, "Al164": 1.22, "Ga11": 0.77, "O216": -0.96}, "localised orbitals over the valence edge of amorphous In₃GaZn₂O₈": [{"eV": 0.61, "spin": "both", "filling": 1.0, "largest_shares": {"O216": 0.21, "H271": 0.2, "Ga11": 0.15, "Al164": 0.08}}]}, "end": {"iao_charges": {"H271": 0.38, "Al178": 1.31, "Al164": 1.03, "Ga11": 0.64, "O216": -0.9}, "localised orbitals over the valence edge of amorphous In₃GaZn₂O₈": [{"eV": 1.01, "spin": "both", "filling": 1.0, "largest_shares": {"Ga11": 0.32, "Al164": 0.2, "O264": 0.09, "O106": 0.07}}]}}, "ends_in_HSE06": {"start": [{"atom": "H271", "bonds_angstrom": {"Ga11": 1.642, "Al164": 1.775}, "bond_angles_degrees": [147.1]}, {"atom": "Al178", "bonds_angstrom": {"O262": 1.755, "O264": 1.794, "O122": 1.835, "O199": 1.913, "O115": 1.996}}, {"atom": "Al164", "bonds_angstrom": {"O137": 1.715, "O215": 1.728, "O240": 1.746, "H271": 1.775}, "bond_angles_degrees": [93.9, 107.6, 108.9, 112.6, 113.2, 118.5]}, {"atom": "Ga11", "bonds_angstrom": {"H271": 1.642, "O193": 1.816, "O264": 1.834, "O106": 1.855}, "bond_angles_degrees": [102.2, 104.7, 108.3, 111.5, 113.2, 115.8]}, {"atom": "O216", "bonds_angstrom": {"Al179": 1.766, "Al192": 1.876, "Zn47": 1.91}, "bond_angles_degrees": [96.1, 96.2, 164.0]}], "end": [{"atom": "H271", "bonds_angstrom": {"O216": 0.964}}, {"atom": "Al178", "bonds_angstrom": {"O262": 1.74, "O264": 1.768, "O122": 1.799, "O199": 1.862}, "bond_angles_degrees": [86.3, 93.1, 96.1, 103.7, 132.6, 154.2]}, {"atom": "Al164", "bonds_angstrom": {"O137": 1.752, "O215": 1.792, "O240": 1.804, "Ga11": 2.715}, "bond_angles_degrees": [100.9, 105.3, 108.8, 109.0, 110.2, 122.4]}, {"atom": "Ga11", "bonds_angstrom": {"O193": 1.901, "O264": 1.949, "O106": 1.958, "Al164": 2.715}, "bond_angles_degrees": [96.8, 99.0, 101.5, 102.4, 109.4, 140.1]}, {"atom": "O216", "bonds_angstrom": {"H271": 0.964, "Al179": 1.852, "Zn47": 2.018}, "bond_angles_degrees": [99.8, 110.0, 149.6]}]}, "near_atoms_in_HSE06_angstrom": {"start": {"H271": [-0.33, -1.18, 0.59], "O216": [0.37, 1.45, -0.51], "Ga11": [0.82, -1.76, -0.42], "Al164": [-0.69, -0.15, 2.0], "Al179": [2.09, 1.07, -0.64], "O106": [2.32, -0.68, -0.29], "O215": [0.6, 0.99, 2.16], "Zn47": [-1.54, 1.35, -0.53], "O240": [-2.21, 0.41, 1.34], "Al192": [0.5, 2.5, 1.03], "O193": [0.29, -2.04, -2.14], "O226": [-1.31, 2.64, 1.07], "O62": [2.29, 2.47, 0.54], "O246": [-2.44, 1.06, -2.08], "O264": [1.3, -3.33, 0.39], "O137": [-0.87, -1.15, 3.38], "O112": [2.73, 1.38, -2.23], "Ga18": [-2.37, -0.23, -3.36], "O61": [-2.99, -2.02, 1.87], "Zn43": [0.74, -1.28, -3.86], "O85": [-0.68, 0.13, -4.16], "Al178": [1.63, -3.56, 2.14], "In25": [4.0, -1.95, 0.31], "O260": [0.39, 4.39, 0.96], "O98": [1.48, 3.14, 3.04], "Zn44": [0.2, -3.83, -2.71], "O199": [1.42, -2.41, 3.66], "O122": [3.37, -2.97, 2.12], "O266": [0.74, 3.4, -3.71], "O115": [2.56, -5.31, 1.84], "Al146": [4.36, -4.87, 1.54]}, "top, those over 0.1 Å from the start": {"H271": [0.0, 0.0, 0.0], "O216": [0.33, 1.28, -0.42], "Ga11": [0.68, -1.64, -0.32], "Al164": [-0.67, -0.23, 1.87], "Zn47": [-1.53, 1.97, -0.72], "O240": [-2.25, 0.37, 1.44], "Al192": [0.54, 2.5, 1.22], "O137": [-0.83, -1.24, 3.27]}, "end, those over 0.1 Å from the start": {"H271": [0.26, 0.82, -2.0], "O216": [0.4, 1.07, -1.07], "Ga11": [0.56, -1.6, -0.23], "Al164": [-0.62, -0.33, 1.87], "Al179": [2.2, 0.98, -0.66], "Zn47": [-1.52, 1.21, -0.47], "Al192": [0.54, 2.67, 1.44], "O193": [0.25, -1.97, -2.07], "O226": [-1.18, 2.6, 0.99], "O62": [2.09, 2.41, 0.47], "O246": [-2.33, 0.96, -2.1], "O264": [1.17, -3.36, 0.34], "O137": [-0.98, -1.15, 3.37], "O112": [2.83, 1.35, -2.25], "Ga18": [-2.28, -0.37, -3.36], "O61": [-3.09, -2.04, 1.9], "O85": [-0.58, 0.14, -4.11], "Al178": [1.34, -3.17, 2.09], "In25": [3.92, -2.01, 0.31], "O260": [0.4, 4.51, 1.05], "Zn44": [0.24, -3.78, -2.56], "O199": [1.32, -2.19, 3.68], "O122": [3.12, -2.91, 2.08], "O115": [2.78, -5.62, 1.77], "Al146": [4.47, -5.1, 1.43]}}, "run_times": ["r²SCAN relaxation in our DFT code (270 atoms): 64 s on 16 vCPUs (AMD EPYC).", "r²SCAN single point with a search for lower states in our DFT code, 4 runs (270 atoms): 129 to 235 s each on 16 vCPUs (AMD EPYC).", "sketches of the reaction's routes from a model of springs: 5 s on 2 vCPUs (AMD EPYC).", "searches for saddles and their ends with a learned potential, and not DFT (270 atoms): 52 s on one shared H100.", "r²SCAN single point in our DFT code, 4 runs (270 atoms): 62 to 105 s each on 16 vCPUs (AMD EPYC).", "r²SCAN relaxation of a reaction's end in our DFT code, 10 runs (270 atoms): 97 to 249 s each on 16 vCPUs (AMD EPYC).", "r²SCAN elastic band in our DFT code, 2 runs (270 atoms): 1,145 to 1,353 s each on 16 vCPUs (AMD EPYC).", "HSE06 relaxation in our DFT code (270 atoms): 32 s on one H200.", "HSE06 single point with a search for lower states in our DFT code (270 atoms): 598 s on 32 vCPUs (AMD EPYC).", "HSE06 relaxation of a reaction's end in our DFT code, 2 runs (270 atoms): 21 to 25 s each on one H100.", "HSE06 elastic band in our DFT code (270 atoms): 120 s on one H200.", "HSE06 single point with a search for lower states in our DFT code, 2 runs (270 atoms): 39 to 40 s each on one H100.", "HSE06 single point with a search for lower states in our DFT code (270 atoms): 41 s on one H200.", "HISS single point with a search for lower states in our DFT code, 2 runs (270 atoms): 55 to 59 s each on one H100.", "HISS single point with a search for lower states in our DFT code (270 atoms): 909 s on 32 vCPUs (Intel Xeon).", "HISS single point with a search for lower states in our DFT code (270 atoms): 55 s on one H200.", "r²SCAN displacements of hydrogen in our DFT code, 3 runs (270 atoms): 234 to 254 s each on 16 vCPUs (AMD EPYC, Intel Xeon)."]}